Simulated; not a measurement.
{"formula": "FePaSi2O8", "space_group": "I-4m2", "property": "magnetic ground state among collinear orders", "method": {"name": "r²SCAN+U (U = 2.5 eV on Fe)", "program": "dft", "known_error": "On oxides and halides with a U in our tests, it told rightly whether a magnet has a net moment or is an antiferromagnet in 158 of 184, missed measured ordered moments by 0.3 μB on average, and gave an order to 10 of 11 that really have none."}, "notes": ["The moments are spins alone, and a site's is that within a sphere whose radius is about 0.4 of its atom's shortest bond.", "A label such as O1 counts that element's sites, in the structure's order.", "The values with spin–orbit coupling rest on a further run, with no atom moved and the spins started along c. All the others leave it out.", "Few compounds of Pa have been made, so a missing competing phase is likelier than usual.", "In our tests on oxides, the gap in r²SCAN with a U missed measured ones by 0.5 eV on average, and was about as often too wide as too narrow."], "caution": "Some of these results are doubtful; see the notes after them.", "structure": {"cell": {"a": 6.664, "c": 6.132}, "sites": [["Fe", "2a", 0, 0, 0], ["Pa", "2c", 0, 0.5, 0.25], ["Si", "2b", 0, 0, 0.5], ["Si", "2d", 0, 0.5, 0.75], ["O", "8i", 0.181, 0, 0.6754], ["O", "8i", 0.3108, 0, 0.0784]], "relaxed_in": "r²SCAN+U (U = 2.5 eV on Fe)", "starting_structure": "a calculated one from the Alexandria database"}, "values": {"magnetic_order": "antiferromagnetic", "kind_of_order_is_decided_in_this_method": true, "net_moment_μB_per_formula_unit": 0.0, "site_moments_μB": {"Fe": [4.16, -4.16], "O1": [0.05, -0.05], "O2": [0.06, -0.06]}, "with_spin_orbit": {"sizes_of_spin_moments_μB": {"Fe": 4.15}}, "without_it_on_the_same_k_points": {"sizes_of_spin_moments_μB": {"Fe": 4.16}}, "list_of_orders": [{"order": "the ground state's order (spins opposed in half of the Fe–Fe pairs at 5.62 Å, none at 6.13 Å and all at 6.66 Å)", "energy_meV_per_magnetic_atom": -9.1}, {"order": "spins opposed in half of the Fe–Fe pairs at 5.62 Å, all at 6.13 Å and all at 6.66 Å", "energy_meV_per_magnetic_atom": -8.9}, {"order": "spins opposed in half of the Fe–Fe pairs at 5.62 Å, all at 6.13 Å and half at 6.66 Å", "energy_meV_per_magnetic_atom": -4.1}, {"order": "parallel spins", "energy_meV_per_magnetic_atom": 0}, {"order": "spins opposed in all of the Fe–Fe pairs at 5.62 Å, none at 6.13 Å and none at 6.66 Å", "energy_meV_per_magnetic_atom": 1.4}]}, "ground_state": {"method": "r²SCAN+U", "program": "dft", "energy_above_hull_meV_per_atom": 110}, "notes_on_the_results": {"notes": ["By their coarse meshes of k-points, the list's energies can be several meV off.", "Spins are opposed in half of the Fe–Fe pairs at 5.62 Å and in none at 6.13 Å. The spins form alternating (110) layers, 4.7 Å apart.", "This is the lowest state found from six collinear starts. The list's distances and energies, per Fe, are from rougher runs with fewer k-points, on the structure relaxed from parallel spins. With the full k-points, and relaxed only where that promised a gain, this state lies 9.1 meV per Fe below parallel spins. Relaxing this order promised next to no gain, so its structure is the one to which the parallel start relaxed. The list leaves out the state without moments, which lies at +4709."]}}